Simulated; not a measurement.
{"formula": "Pd5Cu2Au4", "space_group": "C2/m", "property": "relaxed structure and formation energy", "method": {"name": "r²SCAN", "program": "dft", "known_error": "On alloys and other crystals with few anions or none in our tests, it missed measured formation enthalpies by 0.05 eV per atom and volumes by 1.5% on average. Its competing phases and elements may have used any of our builds. Put on one zero, their energies agreed within 0.13 meV per atom in nine of ten, but about one magnetic run in fifty ended in another state."}, "notes": ["A learned potential took the relaxation's first steps, and DFT finished it. No distortion of lower symmetry was looked for, except any that an order of spins or orbitals brings, so the crystal may be unstable against one.", "The values with spin–orbit coupling rest on a further run, with no atom moved. All the others leave it out.", "The hull is built from a list of measured and predicted phases of these elements, in the same method. Most of those were relaxed by a learned potential and then loosely by DFT, which in a few left the potential's cell as it was.", "In our tests the cohesive energies of 22 transition metals missed by 0.4 eV per atom on average, and a compound carries its elements' errors in proportion.", "The states at the Fermi level are averaged over about 0.1 eV.", "A label such as Pd1 counts that element's sites, in the structure's order.", "The formation energy is relative to fcc Pd (ferromagnetic in r²SCAN, unlike the real metal; the moments lower that metal by about 10 meV per Pd atom), fcc Cu and fcc Au.", "Our list of phases has no other structure of this formula, so none was compared."], "values": {"formation_energy_eV_per_atom": -0.09, "energy_above_hull_meV_per_atom": 33, "cohesive_energy_eV_per_atom": 3.91, "band_gap_eV": 0.0, "states_at_fermi_level_per_eV_per_atom": 0.48, "unenhanced_sommerfeld_coefficient_mJ_per_K2_per_mol_of_atoms": 1.12, "density_g_per_cm3": 14.27, "volume_Å3_per_atom": 15.3, "magnetic_order": "none", "formation_energy_with_spin_orbit_eV_per_atom": -0.099, "band_gap_with_spin_orbit_eV": 0.0, "states_at_fermi_level_with_spin_orbit_per_eV_per_atom": 0.49, "dimensions_of_bonding": 3, "is_polar": false, "nearest_neighbours_Å": {"Au–Au": 2.7, "Pd–Cu": 2.7, "Pd–Pd": 2.71, "Pd–Au": 2.75}, "neighbours": {"Pd1": "2 Cu at 2.77 Å, 6 Au (4 at 2.79 and 2 at 2.80 Å) and 4 Pd at 2.80 Å [cuboctahedron]", "Pd2": "5 Pd (3 at 2.71 and 2 at 2.80 Å), 3 Cu (1 at 2.73 and 2 at 2.78 Å) and 4 Au (2 at 2.79, 1 at 2.82 and 1 at 2.87 Å) [cuboctahedron]", "Pd3": "2 Cu at 2.70 Å, 5 Pd (1 at 2.71 and 4 at 2.80 Å) and 5 Au at 2.75 to 2.89 Å [cuboctahedron]", "Cu": "6 Pd at 2.70 to 2.78 Å, 5 Au (4 at 2.78 and 1 at 2.79 Å) and 1 Cu at 2.86 Å [cuboctahedron]", "Au1": "7 Pd at 2.79 to 2.87 Å, 1 Cu at 2.79 Å and 4 Au (2 at 2.81 and 2 at 2.82 Å) [cuboctahedron]", "Au2": "3 Au (1 at 2.70 and 2 at 2.81 Å), 5 Pd at 2.75 to 2.89 Å and 4 Cu at 2.78 Å [cuboctahedron]"}, "lowest_mixture_of_other_formulas": [{"formula": "PdAu", "space_group": "I4_1/amd", "share_of_atoms": 0.455, "formation_energy_eV_per_atom": -0.111, "structure_is_from": "our own calculations"}, {"formula": "Pd3Cu2Au3", "space_group": "Immm", "share_of_atoms": 0.364, "formation_energy_eV_per_atom": -0.138, "structure_is_from": "OQMD"}, {"formula": "PdCu", "space_group": "Pm-3m", "share_of_atoms": 0.182, "formation_energy_eV_per_atom": -0.124, "structure_is_from": "the Materials Project"}], "energy_above_that_mixture_meV_per_atom": 33}, "structure": {"cell": {"a": 14.285, "b": 3.918, "c": 6.213, "beta": 104.49}, "sites": [["Pd", "2a", 0, 0, 0], ["Pd", "4i", 0.2724, 0, 0.371], ["Pd", "4i", 0.365, 0, 0.8092], ["Cu", "4i", 0.0925, 0, 0.4494], ["Au", "4i", 0.1813, 0, 0.9041], ["Au", "4i", 0.4562, 0, 0.2802]], "relaxed_in": "r²SCAN", "before_relaxation": {"source": "a calculated one from the Alexandria database", "space_group": "C2/m", "cell": {"a": 14.495, "b": 3.952, "c": 6.291, "beta": 104.47}, "sites": [["Pd", "2a", 0, 0, 0], ["Pd", "4i", 0.2723, 0, 0.3708], ["Pd", "4i", 0.3649, 0, 0.8092], ["Cu", "4i", 0.0927, 0, 0.4492], ["Au", "4i", 0.1813, 0, 0.9048], ["Au", "4i", 0.4561, 0, 0.2802]]}}, "notes_on_the_results": {"notes": ["No lower state came from starting with parallel spins."]}, "run_times": {"relaxation_and_ground_state": ["The learned potential PET-MAD, first guess at the structure, which DFT may not use (11 atoms): 11 s on 4 vCPUs (Intel Xeon).", "r²SCAN single point, 2 runs (11 atoms): 21 s (72 k-points, spin-polarised) and 29 s (200 k-points, light settings) on 4 vCPUs (AMD EPYC).", "r²SCAN single point, 3 runs (11 atoms): from 11 s to 17 s (both of those: 200 k-points, spin-polarised, light settings) on 16 vCPUs, summing to 40 s.", "r²SCAN relaxation (11 atoms, 225 k-points, 4 steps): 14 s on 16 vCPUs (Intel Xeon).", "r²SCAN single point with band energies (11 atoms, 280 k-points, bands at 383 k-points): 16 s on 16 vCPUs (AMD EPYC).", "r²SCAN single point with density of states (11 atoms, 135 k-points, 1,080-point k-mesh for the density of states): 19 s on 16 vCPUs (Intel Xeon).", "r²SCAN+SOC single point with density of states (11 atoms, 135 k-points, 1,080-point k-mesh for the density of states): 71 s on 16 vCPUs (AMD EPYC).", "Together these used 47 vCPU-minutes."]}}